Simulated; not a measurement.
{"formula": "Rb2Ce2VSe6", "space_group": "C2/m", "property": "refractive index and optical absorption", "method": {"name": "r²SCAN+rVV10 by independent particles, moved to HSE06's gap, without excitons, local fields, phonons or spin–orbit coupling", "program": "dft", "known_error": "We have no test on magnets, and in our tests on 54 other crystals with direct gaps over 1.2 eV, it missed the refractive index measured below the gap by 3% on average."}, "notes": ["In a magnet one shift for all transitions is crude, and those within an ion's own shell, which colour many such crystals, are missing. r²SCAN+rVV10 misplaces the f levels of Ce, so the transitions from or to them are unreliable.", "Spin–orbit coupling, which is left out, splits a partly filled f shell, and may change the gap and this spectrum markedly.", "HSE06 can open a false gap in a magnetic chalcogenide, pnictide or intermetallic compound of V, Cr, Fe, Co or Ni that is really a metal, or make a real gap far too wide: in one of our tests three times the measured one.", "The onsets share the error of HSE06's gap. In our tests on 44 magnetic insulators of 3d metals, HSE06 missed the measured gap, mostly an edge of absorption, by 0.7 eV on average, and was usually too wide.", "Coordinates of k are in the reciprocal axes of the conventional cell.", "The remaining notes are on the crystal's structure and ground state.", "r²SCAN leaves the 4f electron of trivalent Ce at the Fermi level, which can make an insulator a metal. A partly filled 4f shell has several states in r²SCAN, and a calculation can end in one that is up to 0.1 eV per atom above the lowest.", "Beside the open 4f shell of trivalent Ce, Eu or Yb, the gap in r²SCAN+rVV10 usually opens at the 4f levels, and was 4 to 8 times too narrow in our tests on five oxides.", "r²SCAN+rVV10 can choose the wrong magnetic order, or give one to a crystal that really has none."], "caution": "The crystal's structure or ground state is in some doubt; see the notes after the results.", "values": {"refractive_index_at_long_wavelengths": 3.48, "electronic_permittivity": 12.1, "refractive_index_at_589_nm": 2.84, "refractive_index_at_589_nm_by_polarisation": {"at 4° from c": 2.64, "nearly perpendicular to the bc plane": 2.88, "along b": 3.03}, "birefringence_at_long_wavelengths": 1.587, "birefringence_at_589_nm": 0.385, "abbe_number": null, "onset_of_direct_absorption_at_1_per_μm_eV": 0.26, "onset_above_band_gap_eV": 0.12, "onset_of_direct_absorption_at_10_per_μm_eV": 0.66, "direct_absorption_at_589_nm_per_μm": 17, "efficiency_of_an_ideal_solar_cell_0.5_μm_thick_by_direct_absorption_percent": 0.4}, "structure": {"cell": {"a": 7.057, "b": 12.056, "c": 8.444, "beta": 106.65}, "sites": [["Rb", "4g", 0, 0.1718, 0], ["Ce", "4h", 0, 0.3329, 0.5], ["V", "2c", 0, 0, 0.5], ["Se", "4i", 0.2457, 0, 0.3101], ["Se", "8j", 0.2237, 0.1556, 0.6916]], "relaxed_in": "r²SCAN+rVV10", "starting_structure": "a calculated one from the Alexandria database"}, "ground_state": {"method": "r²SCAN+rVV10", "program": "dft", "energy_above_hull_meV_per_atom": 89, "magnetic_order": "ferromagnetic", "kind_of_order_is_decided_in_this_method": false}, "notes_on_the_results": {"notes": ["Every transition is moved down by 0.10 eV, which makes the least direct gap 0.25 eV, as in HSE06. The band gap in HSE06 is 0.14 eV, and without phonons nothing is absorbed between the two.", "The transition across r²SCAN+rVV10's least direct gap, at the zone-boundary point k = (0.5, 0.5, −0.5), is forbidden or nearly so: its Kane energy 2|p|²/m is under 0.01 eV. The first transition at that point whose mean Kane energy is 1 eV or more lies 2.68 eV higher.", "Some polarisation reaches 1 per μm at 0.25 eV, and at 0.95 eV all of them do, a spread of 0.71 eV. The first polarisation lies along b and the last perpendicular to the ab plane, 90° apart. In between, the strongest absorption falls back to 1.6 per μm, at 0.54 eV.", "Up to 7 eV, the mean ε₂, smoothed by 0.1 eV, has peaks of 7.3 at 0.4 eV, 4.7 at 2.2 eV and 5.5 at 3.4 eV.", "Light of 589 nm lies above the direct gap, so the index there is the real part of a complex one, which we haven't tested and which can change fast with the wavelength. The mean index doesn't rise from 656 nm to 486, where it is 3.00 and 2.44, so it has no Abbe number.", "Sunlight (AM1.5G) offers 69.0 mA/cm² above the band gap of 0.14 eV, of which a film 500 nm thick on a mirror, with no reflection at its front, absorbs 57.3 by direct transitions. With only the radiative loss of a perfect absorber with that gap, a film's efficiency would be 0.4%.", "The remaining notes are on the crystal's structure and ground state.", "The magnetic order is undecided, since the lowest states are too close to rank with confidence."]}, "run_times": {"this_property": ["HSE06 single point with band energies, 2 runs (11 atoms, 3×3×3 k-mesh, bands at 7 k-points, spin-polarised): 6.3 to 39 min each on 16 vCPUs.", "PBEsol+U single point, 7 runs (11 atoms, 8 k-points, spin-polarised): 12 s to 2.0 min each on 4 vCPUs (Intel Xeon), summing to 4.5 min.", "PBEsol+U search for the lowest filling of the orbitals (11 atoms, 8 k-points, spin-polarised, light settings): 4.0 min on 4 vCPUs (Intel Xeon).", "r²SCAN+rVV10 single point with independent-particle optics, 2 runs (11 atoms, 108 k-points, spin-polarised): 71 s (1 k-point for the optics, 44 empty bands) and 5.2 min (90 empty bands, k·p interpolation between the k-points) on 16 vCPUs.", "Together these used 14 vCPU-hours."]}}